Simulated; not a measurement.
{"formula": "Ga2TeSe2", "space_group": "Cc", "property": "Pockels effect", "method": {"name": "r²SCAN perturbation theory for χ⁽²⁾, the Raman tensors and the Born charges, and r²SCAN+rVV10 finite displacements for the vibrations at Γ, in a clamped cell at 0 K and at low optical frequency", "program": "The DFT code, with our own scripts for combining those by Veithen, Gonze and Ghosez's formula", "known_error": "In our tests on ten bulk crystals with gaps over 1.5 eV in r²SCAN, a main entry was typically 16% from the measured one and 0.6 to 1.3 times it, but three or four times off against films of AlN and GaN, and other entries were rougher."}, "notes": ["r is in Voigt's notation, with x along a, y along b and z normal to both. Symmetry gives the entries that aren't listed, and all change sign in the inverted crystal.", "Each largest value is over all polarisations of the light and directions of the field. The field's sense, which isn't given, is the one that makes r positive, and its parts' signs follow that.", "A field E changes the refractive index n by −n³rE/2.", "The electrons' and the ions' parts are given for the six largest entries only.", "The values leave out spin–orbit coupling.", "The remaining notes are on the crystal's structure and ground state.", "The gap in r²SCAN+rVV10 is typically 20 to 30% too narrow, by our tests."], "caution": "The crystal's structure or ground state is in some doubt; see the notes after the results.", "structure": {"cell": {"a": 11.899, "b": 7.017, "c": 7.638, "beta": 120.88}, "sites": [["Ga", "4a", 0, 0.0547, 0], ["Ga", "4a", 0.1673, 0.3934, 0.5057], ["Te", "4a", 0.0171, 0.4164, 0.1082], ["Se", "4a", 0.2065, 0.0895, 0.6528], ["Se", "4a", 0.3642, 0.4118, 0.1246]], "relaxed_in": "r²SCAN+rVV10", "starting_structure": "a calculated one from the Open Quantum Materials Database"}, "values": {"largest_r_pm_per_V": 5.19, "largest_n3r_pm_per_V": 103, "largest_n3r_over_the_permittivity_along_the_field_pm_per_V": 8.68, "of_the_largest_r": {"light_polarised": "at θ = 77° from z and φ = 180° from x", "field": "at θ = 46° from z and φ = 180° from x", "electrons_part_pm_per_V": 2.37, "ions_part_pm_per_V": 2.82, "clamped_permittivity_along_the_field": 12.8, "vibrations_that_give_most": [{"frequency_cm-1": 44, "part_pm_per_V": 1.59, "kinetic_energy": "54% on Se, 24% on Te and 22% on Ga"}, {"frequency_cm-1": 59, "part_pm_per_V": 1.37, "kinetic_energy": "67% on Se and 30% on Ga"}, {"frequency_cm-1": 139, "part_pm_per_V": -0.69, "kinetic_energy": "61% on Se, 22% on Te and 18% on Ga"}]}, "of_the_largest_n3r_over_the_permittivity": {"light_polarised": "at θ = 2° from z and φ = 0° from x", "field": "at θ = 16° from z and φ = 0° from x", "refractive_index": 2.767, "r_pm_per_V": 4.58, "electrons_part_pm_per_V": 3.33, "ions_part_pm_per_V": 1.25, "clamped_permittivity_along_the_field": 11.2, "vibrations_that_give_most": [{"frequency_cm-1": 139, "part_pm_per_V": 0.76, "kinetic_energy": "61% on Se, 22% on Te and 18% on Ga"}, {"frequency_cm-1": 44, "part_pm_per_V": 0.56, "kinetic_energy": "54% on Se, 24% on Te and 22% on Ga"}]}, "r_pm_per_V": {"r33": 4.77, "r13": -3.58, "r11": 3.16, "r51": -1.76, "r42": -1.51, "r23": -1.29, "r53": 0.93, "r62": 0.5, "r21": 0.45, "r31": -0.11}, "electrons_parts_pm_per_V": {"r33": 3.33, "r13": -1.42, "r11": 1.39, "r51": -1.33, "r42": -1.25, "r23": -1.33}, "ions_parts_pm_per_V": {"r33": 1.44, "r13": -2.16, "r11": 1.77, "r51": -0.43, "r42": -0.26, "r23": 0.04}, "refractive_indices_for_light_polarised": {"at θ = 72° from z and φ = 0° from x": 2.685, "along b": 2.695, "at θ = 18° from z and φ = 180° from x": 2.78}}, "ground_state": {"method": "r²SCAN+rVV10", "program": "dft", "energy_above_hull_meV_per_atom": 26, "magnetic_order": "none"}, "notes_on_the_results": {"notes": ["The electrons' response keeps r²SCAN's own gap, which is about 1.7 eV on its k-mesh, though a mesh can miss the band edges. The cell is clamped, as above its acoustic resonances, so the part that a piezoelectric strain adds is left out.", "The product n³r is largest for about the same light and field as r.", "The remaining notes are on the crystal's structure and ground state.", "The crystal lies 26 meV per atom above another structure of this formula, one from the Materials Project in space group I4_1md."]}, "run_times": {"this_property": ["r²SCAN DFPT Raman tensors and χ⁽²⁾ with their ground state (10 atoms, 48 k-points, 6×6×6 k-mesh for the density and further k-points of its own for the field's response): 12 min on 16 vCPUs (Intel Xeon).", "r²SCAN+rVV10 finite-difference Γ-point phonons with their ground state (10 atoms, 60 k-points): 2.9 min on 16 vCPUs (Intel Xeon).", "r²SCAN DFPT permittivity and Born charges with their ground state (10 atoms, 60 k-points, further k-points of its own for the field's response): 44 s on 16 vCPUs (AMD EPYC).", "Together these used 4.2 vCPU-hours."]}}